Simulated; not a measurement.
{"formula": "SnS2", "space_group": "P-3m1", "property": "the optical frequencies, with the atoms that move in each", "method": {"name": "lattice dynamics at Γ, starting from the crystal as relaxed in optB86b-vdW", "program": "VASP 6.6.1", "run_in": "optB86b-vdW", "as_run": ["VASP calculated the vibrations at Γ from displacements in optB86b-vdW, for the relaxed crystal."], "in_general": "The harmonic frequencies at the zone centre of the primitive cell are calculated in the ground state's own method and magnetic order, for a metal or an insulator. They leave out the longitudinal shift, anharmonicity and the rest of the zone, so they can't show that a crystal is stable. Against 15 or more crystals' measurements, r²SCAN's and HSE06's highest frequency was typically 2 or 3% off, more if soft. Our DFT code gives the force constants, or VASP the forces on displaced atoms, from which our own scripts take them. The scripts impose the crystal's symmetry and the acoustic sum rule, and find the modes."}, "notes": ["VASP calculated the vibrations at Γ from displacements in optB86b-vdW, for the relaxed crystal."], "values": {"lowest_optical_vibration_at_Γ_in_cm⁻¹": 197, "highest_vibration_at_Γ_without_the_longitudinal_shift_in_cm⁻¹": 330}, "structure": {"cell": {"a": 3.682, "c": 5.893}, "sites": [["Sn", "1a", 0, 0, 0], ["S", "2d", "1/3", "2/3", 0.2515]], "relaxed_in": "optB86b-vdW", "starting_structure": "a measured one from the Crystallography Open Database"}, "notes_on_the_results": {"notes": ["Optical vibrations at Γ in cm⁻¹, each with the element that has the largest share of its kinetic energy: 197 (×2, 65% S), 203 (×2, 100% S), 301 (100% S), 330 (65% S). In a polar crystal these are the transverse frequencies.", "Each element's frequency in cm⁻¹, if one of its atoms moved in every primitive cell, all in step, with the other atoms held, as a root mean square over sites and directions: Sn 147 and S 221. That leaves out the forces between an atom and its own copies, the nearest 3.7 Å away, so an atom that moved alone could be far faster. The root mean square of all the frequencies at Γ, with the three acoustic ones as zero, is 200 cm⁻¹."]}, "run_times": {"this_calculation": ["VASP, optB86b-vdW forces in one displaced cell for Γ phonons, 3 runs (3 atoms, 243 k-points): 30 to 41 s each on 16 vCPUs (AMD EPYC), summing to 1.8 min."]}}